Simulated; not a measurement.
{"formula": "SrPd3Zn2", "space_group": "P6/mmm", "property": "electric field gradients and quadrupole couplings", "method": {"name": "r²SCAN", "program": "our DFT code", "known_error": "In our tests on 74 crystals, 83 quadrupole couplings of various elements lay typically 10% from the measured ones, and within 25% four times in five, though small ones can be far off."}, "notes": ["The gradients are for atoms at rest. Vzz is the tensor's principal value of largest size. A coupling is the size of eQVzz/h, for the isotope's tabulated quadrupole moment Q (Stone, IAEA, INDC(NDS)-0833, 2021).", "The gradient at Pd is what is left of large parts that cancel. In our repeats of gradients over 0.3 × 10²¹ V/m² that passed our other checks, our DFT code's and VASP's sizes differed by over a quarter at 3 of 36 sites of Pd and 12 of 55 of Pt."], "caution": "Some of these results are doubtful; see the notes after them.", "values": {"sites": {"Sr": {"Vzz_1e21_V_per_m2": 3.09, "asymmetry": 0.0, "isotope": "87Sr", "quadrupole_coupling_size_MHz": 22.8, "highest_NQR_line_MHz": 3.79}, "Pd": {"Vzz_1e21_V_per_m2": -10.9, "asymmetry": 0.22, "isotope": "105Pd", "quadrupole_coupling_size_MHz": 175, "highest_NQR_line_MHz": 51.9}, "Zn": {"Vzz_1e21_V_per_m2": -7.24, "asymmetry": 0.0, "Vzz_axis": "along c", "isotope": "67Zn", "quadrupole_coupling_size_MHz": 21.4, "highest_NQR_line_MHz": 6.41}}}, "structure": {"cell": {"a": 5.665, "c": 3.938}, "sites": [["Sr", "1a", 0, 0, 0], ["Pd", "3g", 0.5, 0, 0.5], ["Zn", "2c", "1/3", "2/3", 0]], "relaxed_in": "r²SCAN", "starting_structure": "a calculated one from the Alexandria database"}, "ground_state": {"method": "r²SCAN", "program": "our DFT code", "energy_above_hull_meV_per_atom": 0, "magnetic_order": "none"}, "notes_on_the_results": {"notes": ["At Sr and Pd, a coarser mesh of k-points may change the gradient by up to a quarter, or by 0.04 × 10²¹ V/m² where it is small."]}, "run_times": {"this_property": ["Our DFT code, r²SCAN single point with electric field gradients (6 atoms, 4,725 k-points): 11 s on 16 vCPUs (AMD EPYC).", "Our DFT code, r²SCAN single point with electric field gradients (6 atoms, 1,936 k-points): 18 s on 4 vCPUs (AMD EPYC).", "Together these used 4.1 vCPU-minutes."]}}